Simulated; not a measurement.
{"formula": "TiMn5Rh6", "space_group": "Cmmm", "property": "electric field gradients and quadrupole couplings", "method": {"name": "r²SCAN", "program": "dft", "known_error": "In our tests on 74 crystals, none a known magnet or with a U, 83 quadrupole couplings lay typically 10% from the measured ones, but small ones can be far off, and in four salts with nearly degenerate d orbitals Fe's Mössbauer splittings were mostly 1.6 to 3 times too large."}, "notes": ["The gradients are those of the magnetic state, whose order, uneven filling of the orbitals or slight distortion can give a site a gradient or an asymmetry that the structure's symmetry forbids. An NQR line leaves out the hyperfine field of that order, which would split it.", "The remaining notes are on the crystal's structure and ground state.", "r²SCAN can give a metal moments that are too large, or that the real one lacks, and can choose the wrong order.", "r²SCAN's large moments on Mn made several metals' volumes over 5% too large in our tests."], "caution": "Some of these results are doubtful; see the notes after them.", "values": {"sites": null}, "structure": {"cell": {"a": 4.293, "b": 12.898, "c": 6.09}, "sites": [["Ti", "2a", 0, 0, 0], ["Mn", "2d", 0, 0, 0.5], ["Mn", "4i", 0, 0.3308, 0], ["Mn", "4j", 0, 0.3341, 0.5], ["Rh", "4l", 0, 0.5, 0.2448], ["Rh", "8n", 0, 0.1653, 0.2482]], "relaxed_in": "r²SCAN", "starting_structure": "a guess, made by putting other elements into another crystal's structure, and relaxing or resizing it with learned potentials"}, "ground_state": {"method": "r²SCAN", "program": "dft", "energy_above_hull_meV_per_atom": 0, "magnetic_order": "ferromagnetic"}, "notes_on_the_results": {"notes": ["The gradients are for atoms at rest. Vzz is the tensor's principal value of largest size, in 10²¹ V/m², and η its asymmetry. C_Q is the size of eQVzz/h, for ⁵⁵Mn, which has spin 5/2 and Q = +330 mb (Stone, IAEA, INDC(NDS)-0833, 2021). A site's number counts its element's sites in the structure's order. None is given as a value, since a gradient at Mn didn't settle.", "At Mn1, Vzz = +0.56 along c and η = 0.07, so ⁵⁵Mn has C_Q = 4.51 MHz and its highest NQR line at 1.35 MHz. A coarser mesh of k-points changes it by 8%.", "At Mn2, Vzz = +0.24 along a and η = 0.32, so ⁵⁵Mn has C_Q = 1.89 MHz and its highest NQR line at 0.556 MHz. A coarser mesh of k-points changes it by 22%.", "The gradient at Mn3 didn't settle, since its Vzz of about −0.13 changes by 0.04 on a coarser mesh of k-points.", "By Löwdin's projections, Mn1's d orbitals hold 5.52 electrons, and dxy + dx²−y² − (dxz + dyz)/2 − dz² is +0.03, with z along the axis of Vzz; Mn2's d orbitals hold 5.52 electrons, and dxy + dx²−y² − (dxz + dyz)/2 − dz² is +0.01, with z along the axis of Vzz. These counts move charge from anions to cations, so they compare only between sites with like neighbours, and to about 0.03 electron. A positive imbalance makes Vzz more positive, but uneven p orbitals, which aren't counted, often outweigh it.", "Vzz at other sites: Ti −0.13 (with η = 0.83, so of unsure sign), Rh1 −2.44, Rh2 +1.49. Vzz at Ti is unsure, since it changes much with the k-points.", "At another element's site that isn't called unsure, a coarser mesh of k-points may change the gradient by up to a quarter, or by 0.04 × 10²¹ V/m² where it is small."]}, "run_times": {"this_property": ["r²SCAN single point with electric field gradients, 2 runs (12 atoms, spin-polarised): 36 s (540 k-points) and 68 s (1,050 k-points) on 16 vCPUs (AMD EPYC).", "r²SCAN single point (12 atoms, 540 k-points, spin-polarised): 66 s on 16 vCPUs (Intel Xeon).", "Together these used 45 vCPU-minutes."]}}